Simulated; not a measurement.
{"reaction": "Co(MeCp)(cod) + H2 → CoH(cod) + MeCpH", "what": "Exchange of MeCp in (1,5-cyclooctadiene)(methylcyclopentadienyl)cobalt with H2, in the gas", "ligands": {"MeCp": "methylcyclopentadienyl", "cod": "1,5-cyclooctadiene"}, "about": "Each species is calculated as one uncharged molecule in vacuum, in its lowest form found, whatever its form in a real solid, liquid or vapour. Molecules are chosen to fill series, and some have never been made.", "series": ["Exchange of MeCp in M(MeCp)(cod) with H2, in the gas", "Exchange of X in Co(cod)X with H2, in the gas"], "method": {"program": "The DFT code, in Gaussian basis sets, with all electrons and scalar relativity (X2C).", "structures": "Shapes, conformers and spins were searched with the learned potential OrbMol-v2. The lowest few of each spin were then relaxed in PBE0-D3(BJ), which also gave the harmonic vibrations. That used x2c-TZVPPall on C and H, and the energies' basis on other atoms.", "energies": "Single points on those structures, each with a search for lower electronic states, in x2c-TZVPPall (quadruple zeta from K on) with added diffuse functions, and with no counterpoise correction. Open shells are unrestricted, and so is a singlet where that lowers it. Each species has the spin that is lowest in ωB97M-V, which is the main method. ωB97M(2) is a double hybrid. Its second-order term can fail badly for a partly filled d shell, above all in the first row.", "CCSD(T)": "On restricted Hartree–Fock orbitals, in x2c-TZVPPall, plus MP2's change on going to x2c-QZVPPall with added diffuse functions. Hf to Hg instead have cc-pwCVTZ-PP and cc-pwCVQZ-PP, with core potentials. The valence is correlated, with any shells just under it, and the rest is frozen. It isn't extrapolated to a complete basis.", "thermal_terms": "An ideal gas at 1 bar, of rigid rotors with PBE0-D3(BJ)'s unscaled harmonic vibrations. The entropy of modes under about 100 cm⁻¹ is damped by Grimme's formula. Only one conformer counts, so entropies and free energies of floppy molecules are rough. All the methods share these terms, and the spin–orbit shift.", "charges_and_bond_orders": "Intrinsic charges and spin populations come from the DFT code's own form of intrinsic atomic orbitals, and bond orders are Wiberg–Mayer indices in similar orbitals.", "spin_orbit_coupling": "Only degenerate radicals' first-order lowering is counted, from their PBE0 orbitals, or for a free atom from the DFT code's built-in PBE atom."}, "check_against_measurements": "This reaction counts as unchecked, as the check had too few cases like it. On 30 measured exchange enthalpies (nearly all the mean, per ligand, of replacing all of a centre's halides, methyls or hydrides with HF or water), ωB97M-V is off by a mean of 5 kJ/mol (11%), and passes the marks that were set beforehand.", "check_of_the_search": "Of 139 random reactions that were searched again, with 2.5 times the effort and other random starts, 0 of 263 species and 2 of 32 saddles came out over 4 kJ/mol lower. The largest fall in a barrier was 41 kJ/mol (13%). The reaction enthalpies moved by a mean of 0.1 kJ/mol (0.04%). That leaves out 1 whose repeat hadn't ended.", "doubts": ["Some of these results are doubtful; see the notes after them."], "products_less_reactants": {"enthalpy_at_298_K_kJ_per_mol": {"ωB97M-V": 196.5, "PBE0-D3(BJ)": 193.1, "r²SCAN-D4": 249.0, "ωB97M(2)": 408.9, "CCSD(T)": 287.8}, "agreement": "The 5 values agree on its sign. They span 216 kJ/mol, or 110% of ωB97M-V's.", "its_parts_kJ_per_mol": {"ωB97M-V electronic energy": 194.6, "spin–orbit shift": 0.0, "PBE0-D3(BJ) zero-point energy": 3.7, "heating to 298 K": -1.8}, "PBE0-D3(BJ)_entropy_at_298_K_J_per_mol_K": 116, "ωB97M-V_Gibbs_energy_at_1_bar_kJ_per_mol": {"298 K": 162, "500 K": 138, "700 K": 116}, "D3(BJ)_dispersion's_part_of_PBE0's_value_kJ_per_mol": 23.0}, "barrier": {"path": "One step, in the reactant's spin, in which one molecule of the co-reactant binds to the centre, and passes a hydrogen to the leaving ligand's donor atom. No other mechanism was searched, and one may be faster. Oxidative addition followed by reductive elimination, a common path on a centre with d electrons to spare, wasn't searched. No saddle in the product's spin was searched, nor the crossing to it, so the real rate may be higher or lower by powers of ten.", "search": "It's the lowest found in 24 tries with the learned potential OrbMol-v2, refined in PBE0-D3(BJ). It was followed downhill to both sides in PBE0-D3(BJ) too.", "check_against_measurements": "This kind of step is unchecked, as the check had no such case. A check on 9 measured activation energies (of β-hydride elimination from alkyls of B, Al and Ga, and of the decay of SiH4, Si2H6 and GeH4) missed its marks, as only 5 gave a saddle in PBE0. With ωB97M-V added for such saddles, 9 of the same cases give one, and ωB97M-V is off by a mean of 10 kJ/mol (6.3%), and most on Si2H6, whose saddle lies under its products. Its changes between like molecules are 83% off, and too few are clear for a verdict.", "notes": ["The saddle is a singlet, and leads to products of that spin or to their complex. Reaching the triplet product needs a change of spin, and a saddle in that spin may lie lower."], "from_the_separate_reactants_to_the_saddle_without_tunnelling": {"enthalpy_at_298_K_kJ_per_mol": {"ωB97M-V": 229.7, "PBE0-D3(BJ)": 199.9, "r²SCAN-D4": 209.4, "ωB97M(2)": 317.8}, "agreement": "The 4 values agree on its sign. They span 118 kJ/mol, or 51% of ωB97M-V's.", "no_value": {"CCSD(T)": "A species has opposed spins, which this run wasn't set up to hold."}, "its_parts_kJ_per_mol": {"ωB97M-V electronic energy": 233.4, "spin–orbit shift": 0.0, "PBE0-D3(BJ) zero-point energy": 0.4, "heating to 298 K": -4.2}, "PBE0-D3(BJ)_entropy_at_298_K_J_per_mol_K": -99, "ωB97M-V_Gibbs_energy_at_1_bar_kJ_per_mol": {"298 K": 259, "500 K": 281, "700 K": 304}, "D3(BJ)_dispersion's_part_of_PBE0's_value_kJ_per_mol": -2.4}, "saddle_in_PBE0-D3(BJ)": {"imaginary_wavenumber_cm⁻¹": 896, "breaking": [{"bond": "H–H", "length_Å": 1.315, "order": 0.26}, {"bond": "Co–C", "length_Å": 2.154, "order": 0.2}], "forming": [{"bond": "C–H", "length_Å": 1.393, "order": 0.48}, {"bond": "Co–H", "length_Å": 1.528, "order": 0.39}], "moving_hydrogen's_intrinsic_charge_e": 0.09, "centre's_intrinsic_charge_e": 0.82, "atoms_Å": "Co 0.000 0.000 0.000; C -0.607 -2.053 0.238; C -1.655 -2.228 1.269; C -1.410 -2.862 2.586; C -2.755 -1.517 0.861; C -2.537 -0.998 -0.440; C -1.248 -1.361 -0.884; H 0.135 -2.827 0.065; H -2.321 -2.892 3.185; H -0.655 -2.306 3.155; H -1.037 -3.884 2.481; H -3.646 -1.358 1.454; H -3.261 -0.444 -1.021; H -0.964 -1.478 -1.919; C 0.444 1.826 -2.311; C 1.086 0.493 -2.704; C 1.501 -0.345 -1.524; C 2.150 0.106 -0.407; C 2.600 1.531 -0.197; C 1.562 2.405 0.522; C 0.138 2.011 0.230; C -0.366 1.732 -1.038; H -0.203 2.163 -3.123; H 1.206 2.600 -2.201; H 0.363 -0.086 -3.284; H 1.940 0.660 -3.374; H 1.490 -1.419 -1.691; H 2.582 -0.638 0.252; H 3.525 1.527 0.384; H 2.859 1.967 -1.163; H 1.727 3.460 0.268; H 1.712 2.318 1.599; H -0.577 2.296 0.996; H -1.444 1.780 -1.155; H 0.430 0.030 1.466; H 0.128 -1.173 1.030"}}, "rates": {"method": "Transition-state theory for this one path, with no tunnelling or recrossing, for a free precursor molecule in 100 Pa of the co-reactant. It's capped where the step or its reverse would outrun the collisions of hard spheres 5 Å across. Oxidative addition followed by reductive elimination, a common path on a centre with d electrons to spare, wasn't searched. No saddle in the product's spin was searched, nor the crossing to it, so the real rate may be higher or lower by powers of ten. It's the forward rate alone, in the high-pressure limit, so a small molecule at a reactor's pressure can be far slower, and a surface far faster. The rates aren't checked against measurements, and an error of 10 kJ/mol changes one 8-fold at 300 °C. The methods share their entropies, whose error can be tenfold too, and isn't in the spread.", "200 °C": {"log10_of_the_rate_per_s": {"ωB97M-V": -20.7, "PBE0-D3(BJ)": -17.4, "r²SCAN-D4": -18.5, "ωB97M(2)": -32.3}, "spread_across_methods_in_powers_of_ten": 14.9, "in_ωB97M-V": {"set_by": "the saddle", "ΔH_kJ_per_mol": 228, "log10_of_the_prefactor_of_exp(−ΔH/RT)_per_s": 4.5}}, "300 °C": {"log10_of_the_rate_per_s": {"ωB97M-V": -16.3, "PBE0-D3(BJ)": -13.6, "r²SCAN-D4": -14.4, "ωB97M(2)": -24.5}, "spread_across_methods_in_powers_of_ten": 10.9, "in_ωB97M-V": {"set_by": "the saddle", "ΔH_kJ_per_mol": 228, "log10_of_the_prefactor_of_exp(−ΔH/RT)_per_s": 4.5}}, "400 °C": {"log10_of_the_rate_per_s": {"ωB97M-V": -13.2, "PBE0-D3(BJ)": -10.9, "r²SCAN-D4": -11.6, "ωB97M(2)": -20.0}, "spread_across_methods_in_powers_of_ten": 9.2, "in_ωB97M-V": {"set_by": "the saddle", "ΔH_kJ_per_mol": 228, "log10_of_the_prefactor_of_exp(−ΔH/RT)_per_s": 4.5}}}, "species": [{"species": "Co(MeCp)(cod)", "name": "(1,5-cyclooctadiene)(methylcyclopentadienyl)cobalt", "formula": "C14H19Co", "spin": "singlet", "spins_tried": ["singlet", "triplet"], "starts_relaxed": {"by the learned potential": 98, "by DFT, until clearly higher": 5}, "in_PBE0-D3(BJ)": {"bonds_to_the_centre": [{"ligand": "MeCp", "count": 1, "binds": "by 5 of its 5 possible donor atoms", "distances_Å": {"Co–C": [2.053, 2.082, 2.087, 2.089, 2.092]}, "sum_of_those_bonds'_orders": 1.13, "ligand's_intrinsic_charge_e": -0.41}, {"ligand": "cod", "count": 1, "binds": "by 4 of its 4 possible donor atoms", "distances_Å": {"Co–C": [1.994, 1.995, 2.001, 2.003]}, "sum_of_those_bonds'_orders": 1.91, "ligand's_intrinsic_charge_e": -0.43}], "angles_degrees": {"MeCp–Co–cod": [179]}, "centre's_charge_e": {"intrinsic": 0.84, "Bader": 0.64}, "dipole_moment_D": 0.4, "highest_filled_level_eV": -5.42, "orbital_gap_eV": 5.16, "zero_point_energy_kJ_per_mol": 777.5, "entropy_at_298_K_J_per_mol_K": 473, "strongest_harmonic_infrared_bands_[cm⁻¹,km/mol]": [[834, 50], [3004, 141], [3061, 108], [3095, 62], [3159, 60]], "atoms_Å": "Co 0.000 0.000 0.000; C -0.977 -1.836 -0.201; C -0.570 -1.636 1.155; C 0.313 -2.542 1.939; C -1.216 -0.470 1.630; C -1.974 0.067 0.559; C -1.851 -0.796 -0.565; H -0.646 -2.641 -0.838; H -0.246 -3.411 2.294; H 0.727 -2.034 2.811; H 1.145 -2.913 1.337; H -1.120 -0.052 2.620; H -2.554 0.976 0.589; H -2.308 -0.652 -1.531; C 1.382 1.381 -2.220; C 1.985 -0.019 -2.131; C 1.716 -0.641 -0.786; C 1.951 -0.021 0.452; C 2.569 1.355 0.586; C 1.479 2.416 0.704; C 0.223 1.982 -0.005; C 0.168 1.494 -1.321; H 1.098 1.602 -3.251; H 2.116 2.141 -1.944; H 1.521 -0.656 -2.888; H 3.060 -0.010 -2.356; H 1.715 -1.728 -0.790; H 2.095 -0.676 1.305; H 3.218 1.382 1.464; H 3.217 1.553 -0.270; H 1.824 3.392 0.338; H 1.230 2.556 1.759; H -0.683 2.440 0.381; H -0.782 1.596 -1.837"}}, {"species": "H2", "name": "hydrogen", "formula": "H2", "smiles": "[H][H]", "spin": "singlet"}, {"species": "CoH(cod)", "name": "(1,5-cyclooctadiene)hydridocobalt", "formula": "C8H13Co", "spin": "triplet", "⟨S²⟩_in_ωB97M-V": 2.051, "spins_tried": ["singlet", "triplet"], "electronic_energies_of_other_low_spins_over_this_one_kJ_per_mol": {"broken-symmetry singlet (a mixture of spins, with ⟨S²⟩ = 0.72 in ωB97M-V)": {"ωB97M-V": 51.2, "PBE0-D3(BJ)": 50.2, "r²SCAN-D4": 33.2, "ωB97M(2)": -8.4}}, "starts_relaxed": {"by the learned potential": 82, "by DFT, until clearly higher": 3}, "in_PBE0-D3(BJ)": {"bonds_to_the_centre": [{"ligand": "H", "count": 1, "distances_Å": {"Co–H": 1.599}, "bond_order": 0.67, "relaxed_force_constant_N_per_m": 161, "ligand's_intrinsic_charge_e": -0.51}, {"ligand": "cod", "count": 1, "binds": "by 4 of its 4 possible donor atoms", "distances_Å": {"Co–C": [2.066, 2.103, 2.269, 2.3]}, "sum_of_those_bonds'_orders": 1.08, "ligand's_intrinsic_charge_e": -0.22}], "angles_degrees": {"H–Co–cod": [150]}, "centre's_charge_e": {"intrinsic": 0.73, "Bader": 0.63}, "centre's_intrinsic_spin_population": 2.15, "dipole_moment_D": 4.37, "highest_filled_level_eV": -5.47, "orbital_gap_eV": 4.13, "zero_point_energy_kJ_per_mol": 490.8, "entropy_at_298_K_J_per_mol_K": 407, "strongest_harmonic_infrared_bands_[cm⁻¹,km/mol]": [[357, 47], [443, 89], [1680, 342], [3025, 61], [3073, 70]], "atoms_Å": "Co 0.000 0.000 0.000; H -1.085 -1.166 0.135; C 2.878 0.304 -0.160; C 2.734 0.400 1.370; C 1.366 0.009 1.851; C 0.332 0.852 2.076; C 0.323 2.334 1.839; C 1.052 2.773 0.556; C 0.852 1.826 -0.601; C 1.675 0.768 -0.933; H 3.771 0.859 -0.475; H 3.068 -0.738 -0.433; H 2.977 1.404 1.713; H 3.472 -0.263 1.827; H 1.224 -1.033 2.122; H -0.556 0.436 2.542; H -0.720 2.654 1.778; H 0.745 2.863 2.702; H 2.117 2.902 0.749; H 0.681 3.760 0.272; H 0.161 2.162 -1.372; H 1.603 0.380 -1.948"}}, {"species": "MeCpH", "name": "1-methylcyclopentadiene", "formula": "C6H8", "smiles": "CC1=CC=CC1", "spin": "singlet"}], "notes_on_the_results": {"doubts": ["ωB97M-V's reaction energy is 91 kJ/mol below CCSD(T)'s 286 (both electronic), so the main value is unsure.", "The reaction energy by ωB97M(2) lies 160 kJ/mol outside the range of ωB97M-V, PBE0-D3(BJ) and r²SCAN-D4. Either side may be wrong, as where one determinant describes a species badly.", "The barrier by ωB97M(2) lies 88 kJ/mol outside the range of ωB97M-V, PBE0-D3(BJ) and r²SCAN-D4. Either side may be wrong, as where one determinant describes a species badly.", "The methods disagree on the spin of CoH(cod): the broken-symmetry singlet (a mixture of spins, with ⟨S²⟩ = 0.72 in ωB97M-V) is lower in ωB97M(2). Every value is for the triplet.", "In ωB97M-V, the saddle is a mixture of spins (⟨S²⟩ is 0.97, against 0.00 for a pure singlet), and its energy isn't corrected for that.", "CCSD(T) is unsure for the saddle, whose T1 diagnostic is 0.071."]}, "run_times": ["search over shapes, conformers and spins, with the learned potential OrbMol-v2, 4 runs (2 to 34 atoms): 10 to 420 s each on 4 vCPUs (AMD EPYC).", "PBE0-D3(BJ) relaxations and vibrations, in the DFT code (34 atoms): 1,058 s on 16 vCPUs (AMD EPYC).", "single points in four functionals, with PBE0's charges and bond orders, in the DFT code, 2 runs (34 to 36 atoms): 535 to 595 s each on 16 vCPUs (AMD EPYC).", "PBE0-D3(BJ) relaxations and vibrations, in the DFT code, 2 runs (2 to 14 atoms): 3 to 38 s each on 4 vCPUs (AMD EPYC).", "single points in four functionals, with PBE0's charges and bond orders, in the DFT code, 2 runs (2 to 14 atoms): 10 to 54 s each on 4 vCPUs (AMD EPYC).", "PBE0-D3(BJ) relaxations and vibrations, in the DFT code (22 atoms): 735 s on 8 vCPUs (AMD EPYC).", "single points in four functionals, with PBE0's charges and bond orders, in the DFT code, 2 runs (22 atoms): 468 to 715 s each on 8 vCPUs (AMD EPYC).", "CCSD(T) in a triple-zeta basis, and MP2 in a quadruple-zeta one, in the DFT code, 3 runs (22 to 36 atoms): 170 to 259 s each on one H200.", "CCSD(T) in a triple-zeta basis, and MP2 in a quadruple-zeta one, in the DFT code (2 atoms): 3 s on 4 vCPUs (AMD EPYC).", "CCSD(T) in a triple-zeta basis, and MP2 in a quadruple-zeta one, in the DFT code (14 atoms): 27 s on 16 vCPUs (AMD EPYC).", "search for the saddle point, with the learned potential OrbMol-v2 (36 atoms): 1,190 s on 4 vCPUs (AMD EPYC).", "PBE0-D3(BJ) saddle search and vibrations, in the DFT code (36 atoms): 1,738 s on 16 vCPUs (AMD EPYC)."]}